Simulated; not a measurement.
{"formula": "SrSn2S3", "space_group": "P2_1/c", "property": "relaxed structure and formation energy", "method": {"name": "r²SCAN+rVV10", "program": "dft", "known_error": "On compounds with a large volume per atom in our tests, it missed measured formation enthalpies by 0.06 eV per atom and volumes by 1.7% on average. Its competing phases and elements may have used one too. Put on one zero, their energies agreed within 0.13 meV per atom in nine of ten, but about one magnetic run in fifty ended in another state."}, "notes": ["A learned potential took the relaxation's first steps, and DFT finished it. No distortion of lower symmetry was looked for, except any that an order of spins or orbitals brings, so the crystal may be unstable against one.", "The values with spin–orbit coupling rest on a further run, with no atom moved. All the others leave it out.", "The hull is built from a list of measured and predicted phases of these elements, in the same method. Most of those were relaxed by a learned potential and then loosely by DFT, which in a few left the potential's cell as it was.", "A label such as Sn1 counts that element's sites, in the structure's order.", "The formation energy is relative to fcc Sr (ferromagnetic in r²SCAN+rVV10, unlike the real metal; the moments lower that metal by about 8 meV per Sr atom), grey Sn and orthorhombic S₈.", "Our list of phases has no other structure of this formula, so none was compared.", "The gap in r²SCAN+rVV10 is typically 20 to 30% too narrow, by our tests."], "values": {"formation_energy_eV_per_atom": -1.13, "energy_above_hull_meV_per_atom": 52, "cohesive_energy_eV_per_atom": 4.15, "band_gap_eV": 1.14, "gap_is_direct": false, "least_direct_gap_eV": 1.28, "density_g_per_cm3": 4.51, "volume_Å3_per_atom": 25.87, "magnetic_order": "none", "formation_energy_with_spin_orbit_eV_per_atom": -1.123, "band_gap_with_spin_orbit_eV": 1.12, "least_direct_gap_with_spin_orbit_eV": 1.23, "dimensions_of_bonding": 3, "is_polar": false, "nearest_neighbours_Å": {"Sn–S": 2.57, "Sr–S": 2.92}, "neighbours": {"Sr": "6 S at 2.92 to 3.08 Å [SrS₆ octahedron, angles 81 to 108°]", "Sn1": "5 S at 2.57 to 3.20 Å [1 more S at 3.54 Å]", "Sn2": "5 S at 2.57 to 3.09 Å [1 more S at 3.49 Å]", "S1": "3 Sn (1 at 2.76, 1 at 2.79 and 1 at 3.20 Å) and 3 Sr (1 at 3.01, 1 at 3.04 and 1 at 3.08 Å)", "S2": "3 Sn (1 at 2.57, 1 at 2.82 and 1 at 3.09 Å) and 2 Sr at 2.92 and 2.97 Å", "S3": "4 Sn at 2.57 to 3.06 Å and 1 Sr at 2.98 Å"}, "shortest_distances_of_other_pairs_Å": {"Sn–Sn": 3.91}, "lowest_mixture_of_other_formulas": [{"formula": "SrSnS2", "space_group": "P2_1/c", "share_of_atoms": 0.667, "formation_energy_eV_per_atom": -1.512, "structure_is_by_analogy": true}, {"formula": "SnS", "space_group": "Pnma", "share_of_atoms": 0.333, "formation_energy_eV_per_atom": -0.522, "structure_is_from": "the Materials Project"}], "energy_above_that_mixture_meV_per_atom": 52}, "structure": {"cell": {"a": 6.055, "b": 12.455, "c": 8.279, "beta": 84.02}, "sites": [["Sr", "4e", 0.2567, 0.0856, 0.3815], ["Sn", "4e", 0.2504, 0.7624, 0.8907], ["Sn", "4e", 0.2566, 0.084, 0.8879], ["S", "4e", 0.2436, 0.5757, 0.1576], ["S", "4e", 0.3255, 0.2417, 0.6437], ["S", "4e", 0.3164, 0.5867, 0.6318]], "relaxed_in": "r²SCAN+rVV10", "before_relaxation": {"source": "a calculated one from the Alexandria database", "space_group": "P2_1/c", "cell": {"a": 6.078, "b": 12.591, "c": 8.408, "beta": 90.14}, "sites": [["Sr", "4e", 0.249, 0.0846, 0.37], ["Sn", "4e", 0.2707, 0.7499, 0.8721], ["Sn", "4e", 0.2741, 0.0818, 0.8679], ["S", "4e", 0.2546, 0.5812, 0.1319], ["S", "4e", 0.2935, 0.2458, 0.6277], ["S", "4e", 0.2936, 0.586, 0.6242]]}}, "notes_on_the_results": {"notes": ["Through its 6 S, Sr shares edges with 2 Sr and 7 Sn, and corners with 4 Sr (Sr–S–Sr 162 to 167°) and 5 Sn. Through its 5 S, Sn1 shares edges with 3 Sr and 5 Sn, and corners with 4 Sr and 2 Sn (Sn–S–Sn 166 to 178°). Through its 5 S, Sn2 shares edges with 4 Sr and 4 Sn, and corners with 1 Sr and 4 Sn (Sn–S–Sn 164 to 178°).", "No moments survive from a start with parallel spins.", "The band gap is indirect, from the zone-boundary point k = (0.5, 0, 0) to a point near k = (0.52, 0, 0.37). At their nearest, the two edges' k-points lie 0.28 Å⁻¹ apart. The least direct gap lies at the zone-boundary point k = (0.5, 0, 0). Here k is in the reciprocal axes of the conventional cell."]}, "run_times": {"relaxation_and_ground_state": ["The learned potential PET-MAD, first guess at the structure, which DFT may not use (24 atoms): 12 s on 4 vCPUs (Intel Xeon).", "r²SCAN+rVV10 single point, 2 runs (24 atoms): 14 s (18 k-points, spin-polarised) and 14 s (72 k-points) on 16 vCPUs (AMD EPYC).", "r²SCAN+rVV10 single point (24 atoms, 12 k-points): 17 s on 4 vCPUs (AMD EPYC).", "r²SCAN+rVV10 relaxation (24 atoms, 18 k-points, 12 steps): 26 s on 16 vCPUs (AMD EPYC).", "r²SCAN+rVV10 single point with band energies, 2 runs (24 atoms, 18 k-points): 19 s (bands at 41 k-points) and 20 s (bands at 59 k-points) on 16 vCPUs (AMD EPYC).", "r²SCAN+rVV10+SOC single point with band energies (24 atoms, 12 k-points, bands at 14 k-points): 40 s on 16 vCPUs (AMD EPYC).", "Together these used 37 vCPU-minutes."]}}